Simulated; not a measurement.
{"formula": "RbAgPuS3", "space_group": "Cmcm", "property": "magnetic ground state among collinear orders", "method": {"name": "r²SCAN+rVV10", "program": "dft", "known_error": "On compounds of Ce, Yb and the actinides in our tests, it told rightly whether a magnet has a net moment or is an antiferromagnet in 29 of 41, and gave moments to 30 of 43 that have no magnetic order."}, "notes": ["The moments are spins alone, and a site's is that within a sphere whose radius is about 0.4 of its atom's shortest bond.", "A label such as S1 counts that element's sites, in the structure's order.", "The values with spin–orbit coupling rest on a further run, with no atom moved and the spins started along c. All the others leave it out. A small change in an actinide's spin doesn't show that the coupling matters little.", "A partly filled 5f shell has several states in r²SCAN, and a calculation can end in one that is up to 0.1 eV per atom above the lowest, with another gap and another ranking of the magnetic orders.", "The moments on plutonium are the spins alone, without the orbital moment, which opposes the spin and is usually as large or larger. The real moments on plutonium, and their order, may be quite different, or they may vanish. With five 5f electrons plutonium's real moment is about 1 μB at most, and with six it is zero, so a larger spin here doesn't mean a larger real moment.", "r²SCAN puts the filled 5f levels of plutonium too high and the empty ones too low, so the real gap may be much wider than r²SCAN's."], "caution": "Some of these results are doubtful; see the notes after them.", "values": {"magnetic_order": "antiferromagnetic", "kind_of_order_is_decided_in_this_method": false, "net_moment_μB_per_formula_unit": 0.0, "site_moments_μB": {"Ag": [0.05, -0.05], "Pu": [4.11, -4.11], "S1": [0.1, -0.1], "S2": [0.09, -0.09]}, "with_spin_orbit": {"sizes_of_spin_moments_μB": {"Pu": 3.9}}, "without_it_on_the_same_k_points": {"sizes_of_spin_moments_μB": {"Pu": 4.11}}, "list_of_orders": [{"order": "the ground state's order (spins opposed in none of the Pu–Pu pairs at 4.11 Å, none at 5.22 Å and all at 7.42 Å)", "energy_meV_per_magnetic_atom": -0.4}, {"order": "parallel spins", "energy_meV_per_magnetic_atom": 0}, {"order": "spins opposed in none of the Pu–Pu pairs at 4.11 Å, half at 5.22 Å and all at 7.42 Å", "energy_meV_per_magnetic_atom": 10.4}, {"order": "spins opposed in none of the Pu–Pu pairs at 4.11 Å, half at 5.22 Å and none at 7.42 Å", "energy_meV_per_magnetic_atom": 10.8}, {"order": "spins opposed in none of the Pu–Pu pairs at 4.11 Å, all at 5.22 Å and all at 7.42 Å", "energy_meV_per_magnetic_atom": 19.7}]}, "structure": {"cell": {"a": 4.107, "b": 14.251, "c": 10.45}, "sites": [["Rb", "4c", 0, 0.2591, 0.25], ["Ag", "4c", 0, 0.5467, 0.25], ["Pu", "4a", 0, 0, 0], ["S", "4c", 0, 0.9414, 0.25], ["S", "8f", 0, 0.3775, 0.5381]], "relaxed_in": "r²SCAN+rVV10", "starting_structure": "a calculated one from the Open Quantum Materials Database"}, "ground_state": {"method": "r²SCAN+rVV10", "program": "dft", "energy_above_hull_meV_per_atom": 0}, "notes_on_the_results": {"notes": ["By their coarse meshes of k-points, the list's energies can be several meV off.", "The magnetic order is undecided, since the lowest states are too close to rank with confidence. One of them has a net moment of 4.0 μB per formula unit, and the values are for another. Spins are parallel out to 6.65 Å, and opposed in all of the Pu–Pu pairs at 7.42 Å and in none at 8.21 Å. The spins form alternating (010) layers, 7.1 Å apart. The pairs that S bridges at over 140° are Pu–S–Pu at 5.22 Å (145°), all parallel.", "This is the lowest state found from nine collinear starts. The list's distances and energies, per Pu, are from rougher runs with fewer k-points, on the structure relaxed from parallel spins. With the full k-points, and relaxed only where that promised a gain, this state lies 0.4 meV per Pu below parallel spins. Relaxing this order promised next to no gain, so its structure is the one to which the parallel start relaxed. The list leaves out further states, from +19.7 up."]}}